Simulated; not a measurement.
{"formula": "Sr2Sb2O2Se3", "space_group": "C2/m", "property": "point defect", "of": {"defect": "Sn on Sb's site"}, "method": {"name": "HSE06 supercell at one k-point, with the atoms held where r²SCAN left them after a search in PBEsol, and corrected for its size", "program": "VASP 6.6.1, with our DFT code for the band gap and the permittivities, and pydefect 0.10.1 for the correction"}, "notes": ["Only the nearest neighbours are listed, so longer bonds may be left out.", "The remaining notes are on the crystal's structure and ground state.", "A measured crystal that otherwise matches it is reported with a distortion to a lower symmetry, which the calculated one lacks."], "caution": "Some of these results are doubtful; see the notes after them.", "structure": {"cell": {"a": 13.394, "b": 4.036, "c": 9.561, "beta": 123.43}, "sites": [["Sr", "4i", 0.1021, 0, 0.3938], ["Sb", "4i", 0.3082, 0, 0.8553], ["O", "4i", 0.3137, 0, 0.6547], ["Se", "2a", 0, 0, 0], ["Se", "4i", 0.3686, 0, 0.2966]], "relaxed_in": "r²SCAN", "starting_structure": "a calculated one from the Alexandria database"}, "values": {"host_band_gap_eV": 1.16}, "ground_state": {"method": "r²SCAN", "program": "our DFT code", "energy_above_hull_meV_per_atom": 0, "magnetic_order": "none"}, "notes_on_the_results": {"notes": ["By its imaginary polar vibration the perfect crystal would distort at 0 K, and these numbers are for the undistorted form.", "Charges from +1 to −1 were calculated, in a supercell of 54 atoms whose images lie 10.1 Å apart. There, at one mean-value k-point, away from Γ, VASP relaxed nine defect structures with PBEsol, and then, with r²SCAN, the best at each charge that the defect held. A relaxation stops, often at its first step in the second functional, once it is predicted to gain under 4 meV more in the first or 8 meV in the second, and that gain is counted. One that runs out of steps may have up to 50 meV left. The size correction (after Kumagai and Oba) uses a static permittivity taken as 9 to over 200 by axis. In our DFT code's perturbation theory with r²SCAN a polar vibration is imaginary, at 20i cm⁻¹, so the crystal has no static permittivity of its own, and that vibration is taken as real and very soft.", "VASP then ran HSE06 on three of the defect's structures and on the perfect cell, with the atoms held. Those are the states that were stable in r²SCAN or might become so, and the hybrid hasn't tested any other charge. The valence-band top is the perfect cell's highest level, moved by r²SCAN's step from its k-point to the true top, and the gap of 1.2 eV is HSE06's by our DFT code. These values leave out spin–orbit coupling, which narrows the ground state's gap by 0.06 eV.", "A carrier is widely spread in the hybrid. In so small a cell its exchange with itself and the size correction then make its level too deep, so that isn't settled.", "A charge of +1 isn't counted, since its last carriers are probably the band's own, which only so small a cell holds near the defect.", "As the Fermi level rises through the gap, the defect's charge seems to go from +1 to −1. (+1/−1) isn't settled, and came out 0.04 eV above the valence-band top and 1.12 eV below the conduction-band bottom. It takes more than one electron at once, but there the charge 0 lies 0.04 eV higher by a hydrogen-like estimate, so near that a negative U isn't shown.", "Counting from the valence-band top, the study from r²SCAN's energies, in the same gap, has (0/−1) shallow, under 0.01 eV from the valence-band top by a hydrogen-like model.", "At a charge of −1, it has 1 O at 2.05 Å and 2 Se at 2.96 Å, where Sb had 1 O at 1.96 Å and 2 Se at 2.83 Å. At a charge of +1, it has 1 O at 2.00 Å and 4 Se at 2.73 to 2.84 Å, where Sb had 1 O at 1.96 Å and 4 Se at 2.83 to 2.94 Å.", "At a charge of +1 a carrier has a wide orbital, which in so small a cell gains up to 0.10 eV too much by exchange with itself, so it may be bound that much less.", "The remaining notes are on the crystal's structure and ground state.", "Without spin–orbit coupling, a narrow gap in r²SCAN of a compound of Sb, Te, Hg or Tl can be too wide as well as too narrow."], "on_the_method": {"known_error": "Twenty donors' levels were 0.13 eV from measured ones on average, but the eight deeper than 0.1 eV were 0.3 off and the worst 1.2."}}, "run_times": {"this_property": ["Our DFT code, r²SCAN single point (9 atoms, 48 k-points): 8 s on 4 vCPUs (Intel Xeon).", "Our DFT code, HSE06 single point with band energies (9 atoms, 81 k-points, bands at 6 k-points): 87 s on 16 vCPUs (AMD EPYC).", "Our DFT code, r²SCAN single point with band energies (9 atoms, 108 k-points, bands at 4 k-points): 9 s on 4 vCPUs (AMD EPYC).", "Our DFT code, r²SCAN DFPT Γ-point phonons, permittivity and Born charges with their ground state (9 atoms, 108 k-points, 375-point k-mesh for the density and further k-points of its own for the field's response): 7.3 min on 16 vCPUs (Intel Xeon).", "Our DFT code, r²SCAN DFPT Γ-point phonons with their ground state (9 atoms, 432 k-points): 4.2 min on 16 vCPUs (Intel Xeon).", "pydefect, finite-size charge corrections, 10 runs: 3 to 5 s each on 4 vCPUs, summing to 35 s.", "Its runs, timed or not, include those on the perfect crystal, and the semilocal search for the defect's structures."]}}